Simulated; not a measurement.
{"formula": "Sr8AuZn2", "space_group": "P-1", "property": "Mössbauer parameters", "of": {"nucleus": "197Au"}, "method": {"name": "r²SCAN", "program": "dft", "known_error": "Those of linear gold(I) were 11 to 38% too small, and those of square-planar gold(III) up to 1.9 mm/s off, most of all where the measured one is near zero. These runs use the DFT code's usual PAW data, as the ground state did."}, "notes": ["The hyperfine field rests on the calculated magnetic order, leaves out its orbital and dipolar parts, which can be as large, and isn't given as a value. It has hardly been tested at this nucleus, and may be several times off.", "Spin–orbit coupling is left out, which can move the gradients at and beside Au. In our tests it moved some heavy elements' by next to nothing, and Bi's in Bi₂Se₃ by over half.", "The gradients are those of the magnetic state, whose order, uneven filling of the orbitals or slight distortion can give a site a gradient or an asymmetry that the structure's symmetry forbids.", "The line was fitted to shifts from −1.47 to +2.45 mm/s, so one outside that range may be further off.", "The remaining notes are on the crystal's structure and ground state.", "r²SCAN can give a metal moments that are too large, or that the real one lacks, and can choose the wrong order."], "values": {"sites": {"Au": {"isomer_shift_mm_per_s": null, "quadrupole_splitting_mm_per_s": 1.08, "Vzz_1e21_V_per_m2": 9.33, "asymmetry": 0.77, "Vzz_axis": "at 32° to its shortest bond (to Sr)", "contact_hyperfine_field_T": null}}}, "structure": {"cell": {"a": 7.548, "b": 8.387, "c": 8.633, "alpha": 72.34, "beta": 73.71, "gamma": 77.32}, "sites": [["Sr", "2i", 0.2238, 0.6077, 0.546], ["Sr", "2i", 0.2303, 0.6398, 0.0487], ["Sr", "2i", 0.2571, 0.1263, 0.1446], ["Sr", "2i", 0.2619, 0.0752, 0.6522], ["Au", "1a", 0, 0, 0], ["Zn", "2i", 0.4472, 0.3301, 0.3096]], "relaxed_in": "r²SCAN", "starting_structure": "a calculated one from the Alexandria database"}, "ground_state": {"method": "r²SCAN", "program": "dft", "energy_above_hull_meV_per_atom": null, "magnetic_order": "antiferromagnetic"}, "notes_on_the_results": {"notes": ["The parameters are for atoms at rest. Velocities are for the γ ray of 77.3 keV. The splitting has the sign of eQVzz, for the ground level's tabulated quadrupole moment Q of +547 mb (Stone, IAEA, INDC(NDS)-0833, 2021).", "At Au the isomer shift comes out as +8.61 mm/s.", "At Au the calculation gives a contact hyperfine field of size 27.2 T.", "The isomer shift is against a source in Pt, from the density at the nucleus by a straight line that is fitted to the measured shifts of 12 sites. It misses those by nearly a fifth of their range, so the shift isn't given as a value.", "The remaining notes are on the crystal's structure and ground state.", "The crystal's relaxation began in space group C2/m with 11 atoms in the primitive cell, and didn't keep that symmetry.", "We don't give the energy above the hull, which is in doubt."]}, "run_times": {"this_property": ["r²SCAN single point with electric field gradients (22 atoms, 224 k-points, spin-polarised): 4.7 min on 60 vCPUs (Intel Xeon).", "r²SCAN single point with electric field gradients on a coarser k-mesh as a check (22 atoms, 100 k-points, spin-polarised): 4.2 min on 16 vCPUs (Intel Xeon).", "Together these used 5.9 vCPU-hours."]}}